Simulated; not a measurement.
{"formula": "La2NBr2F", "space_group": "Ibam", "property": "point defect", "of": {"defect": "La vacancy"}, "method": {"name": "HSE06 supercell at one k-point, with the atoms held where r²SCAN left them after a search in PBEsol, and corrected for its size", "program": "VASP 6.6.1, with our DFT code for the band gap and the permittivities, and pydefect 0.10.1 for the correction"}, "notes": ["Charges from +3 to −3 were calculated, in a supercell of 60 atoms whose images lie 12.0 Å apart. There, at one mean-value k-point, away from Γ, VASP relaxed 50 defect structures with PBEsol, and then, with r²SCAN, the best at each charge that the defect held. A relaxation stops, often at its first step in the second functional, once it is predicted to gain under 4 meV more in the first or 8 meV in the second, and that gain is counted. One that runs out of steps may have up to 50 meV left. The size correction (after Kumagai and Oba) uses a static permittivity of 12.2 to 18.1 by axis.", "At a charge of −1 or above, the vacancy's holes can bond the anions around it in many ways. So further starting structures brought those anions together, or moved one towards the empty site. The most promising new structures, if any, were also relaxed in r²SCAN, and count where it finds them clearly lower. A still lower one isn't ruled out. Much of the conduction-band bottom lies on La, whose 4f levels r²SCAN misplaces, so the defect's levels are less sure than usual.", "Each charge's spin was chosen at a k-point that splits degenerate levels, and in PBEsol unless another came close there, so a higher one may be the true one. Only the nearest neighbours are listed, so longer bonds may be left out.", "The remaining notes are on the crystal's structure and ground state.", "The gap of a halide in r²SCAN is typically 25 to 35% too narrow, by our tests."], "caution": "Some of these results are doubtful; see the notes after them.", "structure": {"cell": {"a": 6.016, "b": 14.862, "c": 5.983}, "sites": [["La", "8j", 0.2154, 0.0838, 0], ["N", "4a", 0, 0, 0.25], ["Br", "8j", 0.2323, 0.3193, 0], ["F", "4b", 0.5, 0, 0.25]], "relaxed_in": "r²SCAN", "starting_structure": "a calculated one, made by putting other elements into a structure from the Materials Project or the Crystallography Open Database and relaxing it with the learned potential PET-OMat"}, "values": {"host_band_gap_eV": 3.76, "stable_charges": [3, 2, 1, -3], "further_charges_may_be_stable": true, "transition_levels": [{"charges": "+3/+2", "above_valence_band_eV": 1.2, "below_conduction_band_eV": 2.56}, {"charges": "+2/+1", "above_valence_band_eV": 2.0, "below_conduction_band_eV": 1.77}, {"charges": "+1/-3", "above_valence_band_eV": 2.04, "below_conduction_band_eV": 1.73}]}, "ground_state": {"method": "r²SCAN", "program": "our DFT code", "energy_above_hull_meV_per_atom": 0, "magnetic_order": "none"}, "notes_on_the_results": {"notes": ["VASP then ran HSE06 on seven of the defect's structures and on the perfect cell, with the atoms held. Those are the states that were stable in r²SCAN or might become so, and the hybrid hasn't tested any other charge. The valence-band top is the perfect cell's highest level, moved by r²SCAN's step from its k-point to the true top, and the gap of 3.8 eV is HSE06's by our DFT code.", "As the Fermi level rises through the gap, the defect's charge goes from +3 to +2, then +1, then −3. (+3/+2) lies 1.20 eV above the valence-band top and 2.56 eV below the conduction-band bottom. (+2/+1) lies 2.00 eV above the valence-band top and 1.77 eV below the conduction-band bottom. (+1/−3) lies 2.04 eV above the valence-band top and 1.73 eV below the conduction-band bottom. It takes more than one electron at once (negative U), and there the charge 0 lies 0.08 eV higher, −1 lies 0.46 eV higher and −2 lies 0.51 eV higher.", "Counting from the valence-band top, the study from r²SCAN's energies, in the same gap, has (+3/+2) at 1.00 eV; (+2/+1) at 1.84 eV; (+1/−3) at 1.99 eV.", "At a charge of −3, its 2 nearest N (at first 2.34 Å away) move about 0.3 Å outwards, and its 2 nearest F (at first 2.59 Å away) move about 0.25 Å outwards. At a charge of +1, with two unpaired electrons and 73% of the atoms' spin on two N, its 2 nearest N (at first 2.34 Å away) move about 0.45 Å inwards, and its 2 nearest F (at first 2.59 Å away) move about 0.25 Å outwards, and two N have formed a bond of 1.24 Å. At a charge of +2, with one unpaired electron and 94% of the atoms' spin on two N and one La, one N atom nearby moves 1.3 Å, and then has 1 N at 1.17 Å. At a charge of +3, one N atom nearby moves 1.4 Å towards the site, and then has 1 N at 1.12 Å, while one other N atom moves 1.1 Å towards the site.", "At a charge of +3, HSE06 leaves a force of 1.4 eV/Å, net of any in the perfect cell, on an atom, so that state might gain up to some tenths of an eV by relaxing.", "In r²SCAN another spin lay about as low at a charge of +1. The hybrid wasn't run with that spin, so such a charge may be more stable than it seems here.", "HSE06 often makes so wide a gap too narrow, by a few tenths of an eV or, in the widest, by over 2 eV, so levels may lie further from one edge or both than is given, and one just inside the true gap may be missed."], "on_the_method": {"known_error": "This sort of defect wasn't checked systematically, but donors' levels deeper than 0.1 eV were 0.3 eV from measured ones on average, and anion vacancies' 0.5 eV."}}, "run_times": {"this_property": ["Our DFT code, r²SCAN single point (12 atoms, 32 k-points): 9 s on 4 vCPUs (Intel Xeon).", "Our DFT code, HSE06 single point with band energies (12 atoms, 32 k-points, bands at 1 k-point): 82 s on 16 vCPUs (Intel Xeon).", "Our DFT code, r²SCAN single point with band energies (12 atoms, 64 k-points, bands at 4 k-points): 17 s on 4 vCPUs (Intel Xeon).", "Our DFT code, r²SCAN DFPT Γ-point phonons, permittivity and Born charges with their ground state (12 atoms, 32 k-points, further k-points of its own for the field's response): 37 s on 16 vCPUs (Intel Xeon).", "pydefect, finite-size charge corrections, 60 runs: 1 to 3 s each on 4 vCPUs, summing to 2.3 min.", "Its runs, timed or not, include those on the perfect crystal, and the semilocal search for the defect's structures."]}}